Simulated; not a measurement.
{"formula": "MgSnAsP", "space_group": "Cc", "property": "Seebeck coefficient against doping and temperature", "of": {"carriers": "holes"}, "method": {"name": "Boltzmann equation at a constant relaxation time, on HSE06's bands with spin–orbit coupling, as our own script fitted them to its levels and r²SCAN's", "program": "The DFT code and BoltzTraP2 26.3.1", "known_error": "In our only tests with gaps over 1 eV in r²SCAN, on three oxides and TiCoSb, whose gaps reach 2.2 eV, it fell short of all 14 measured coefficients, typically by a third."}, "notes": ["BoltzTraP2 interpolated the bands from 437 k-points that symmetry leaves distinct, and misses further points near the edges by about 1 meV.", "Each mass is that of one parabolic band with as many holes and the same conductivity or Seebeck coefficient.", "The values without an axis are for grains of all orientations side by side. In so low a symmetry the axes are the conductivity's principal ones, which are found anew at each doping and temperature.", "While one sign of carrier conducts, the coefficient depends on how the relaxation time changes with energy, and not on its length. The second set of values has scattering in proportion to the density of states, which in doped crystals missed measurements by more, nearly always falling short, and sometimes had the wrong sign.", "Doping only moves the Fermi level in the static crystal's bands, which is crude at 10²¹ per cm³. Phonon drag and polarons are left out, and whether the crystal can be so doped or so heated isn't calculated.", "The remaining notes are on the crystal's structure and ground state.", "The gap in r²SCAN+rVV10 is typically 20 to 30% too narrow, by our tests."], "caution": "Some of these results are doubtful; see the notes after them.", "structure": {"cell": {"a": 8.455, "b": 8.457, "c": 7.181, "beta": 125.78}, "sites": [["Mg", "4a", 0, 0.1332, 0], ["Sn", "4a", 0.0102, 0.3784, 0.5001], ["As", "4a", 0.131, 0.1234, 0.7495], ["P", "4a", 0.1301, 0.3782, 0.2507]], "relaxed_in": "r²SCAN+rVV10", "starting_structure": "a calculated one from the Open Quantum Materials Database"}, "values": {"net_doping_per_cm3": [1e+18, 1e+19, 1e+20, 1e+21], "seebeck_coefficient_microvolt_per_K": {"300 K": [438, 256, 130, 54], "600 K": [595, 400, 226, 100], "900 K": [678, 481, 292, 135]}, "seebeck_coefficient_with_scattering_by_density_of_states_microvolt_per_K": {"300 K": [323, 144, 48, 21], "600 K": [464, 271, 115, 41], "900 K": [551, 355, 177, 62]}, "seebeck_coefficient_by_axis_microvolt_per_K": {"best conducting": {"300 K": [423, 241, 116, 49], "600 K": [575, 380, 209, 93], "900 K": [660, 463, 276, 128]}, "second": {"300 K": [460, 276, 137, 54], "600 K": [607, 412, 232, 100], "900 K": [684, 486, 296, 134]}, "third": {"300 K": [461, 282, 157, 60], "600 K": [631, 436, 256, 110], "900 K": [708, 510, 318, 147]}}, "conductivity_over_relaxation_time_1e18_per_ohm_m_s": {"300 K": [0.055, 0.52, 4.3, 35], "600 K": [0.043, 0.43, 4.0, 35], "900 K": [0.038, 0.38, 3.7, 33]}, "conductivity_over_relaxation_time_by_axis_1e18_per_ohm_m_s": {"best conducting": {"300 K": [0.1, 0.92, 6.7, 45], "600 K": [0.067, 0.66, 5.9, 44], "900 K": [0.054, 0.54, 5.1, 41]}, "second": {"300 K": [0.042, 0.41, 3.9, 33], "600 K": [0.038, 0.38, 3.7, 32], "900 K": [0.035, 0.35, 3.4, 31]}, "third": {"300 K": [0.025, 0.24, 2.4, 28], "600 K": [0.025, 0.25, 2.6, 28], "900 K": [0.026, 0.26, 2.6, 27]}}, "undoped_seebeck_coefficient_microvolt_per_K": {"900 K": -566}, "undoped_seebeck_coefficient_with_scattering_by_density_of_states_microvolt_per_K": {"900 K": -932}, "undoped_seebeck_coefficient_by_axis_microvolt_per_K": {"best conducting": {"900 K": -443}, "second": {"900 K": -603}, "third": {"900 K": -684}}, "undoped_conductivity_over_relaxation_time_1e18_per_ohm_m_s": {"900 K": 0.00011}, "undoped_conductivity_over_relaxation_time_by_axis_1e18_per_ohm_m_s": {"best conducting": {"900 K": 0.00013}, "second": {"900 K": 0.00011}, "third": {"900 K": 0.0001}}, "undoped_carriers_of_each_sign_per_cm3": {"900 K": 630000000000000.0}, "fermi_level_below_the_valence_band_top_eV": {"300 K": [-0.06, 0.01, 0.1, 0.29], "600 K": [-0.2, -0.08, 0.06, 0.27], "900 K": [-0.37, -0.19, -0.01, 0.24]}, "conductivity_mass_in_electron_masses": {"300 K": [0.51, 0.54, 0.65, 0.79], "600 K": [0.65, 0.66, 0.7, 0.81], "900 K": [0.74, 0.74, 0.76, 0.86]}, "seebeck_mass_in_electron_masses": {"300 K": [0.65, 0.72, 1.1, 1.8], "600 K": [1.1, 1.1, 1.3, 1.8], "900 K": [1.4, 1.4, 1.5, 1.8]}, "highest_power_factor_over_relaxation_time_1e10_W_per_m_K2_s": {"300 K": 10, "600 K": 34, "900 K": 60}, "doping_at_that_power_factor_per_cm3": {"300 K": 1e+21, "600 K": 1e+21, "900 K": 1e+21}, "seebeck_coefficient_at_that_power_factor_microvolt_per_K": {"300 K": 54, "600 K": 100, "900 K": 135}, "with_a_coefficient_of_at_least_100_microvolt_per_K": {"highest_power_factor_over_relaxation_time_1e10_W_per_m_K2_s": {"300 K": 8.4}, "doping_at_that_power_factor_per_cm3": {"300 K": 2e+20}, "seebeck_coefficient_at_that_power_factor_microvolt_per_K": {"300 K": 100}}, "gap_of_these_bands_eV": 1.69}, "ground_state": {"method": "r²SCAN+rVV10", "program": "dft", "energy_above_hull_meV_per_atom": 2, "magnetic_order": "none"}, "notes_on_the_results": {"notes": ["The bands are r²SCAN's, corrected by a fit to HSE06's own levels at 56 k-points. Near the edges the fit misses a point that is left out of it by about 2 meV, on average.", "The bands have a gap of 1.69 eV, against a gap of 1.36 eV in r²SCAN with spin–orbit coupling.", "Within 0.3 eV of their top, the valence bands have maxima at Γ (one valley), at Γ (one valley, 0.11 eV lower) and at Γ (one valley, 0.30 eV lower).", "The undoped values hang on the gap, and the coefficient above all on the assumption that electrons and holes have the same relaxation time. At 900 K they hold only for a perfect crystal, since a real one's defects can outnumber so few carriers. At 900 K the coefficient can be tens of μV/K off, since the sums count no state over 18 kT from the Fermi level. At 300 and 600 K the gap is too wide for the sums to give them.", "The highest power factor is sought among the dopings of 10¹⁷ to 10²¹ per cm³ that give the coefficient the carriers' own sign, and leave the Fermi level within 0.5 eV of the gap. At 300, 600 and 900 K it is still rising at one of those limits. At 300 K its coefficient is under 100 μV/K in size, so the carriers' own conduction of heat would leave a poor thermoelectric."]}, "run_times": {"this_property": ["r²SCAN single point, 2 runs (8 atoms): 8 s (48 k-points) and 18 s (200 k-points) on 4 vCPUs (AMD EPYC).", "r²SCAN single point with band energies, 2 runs (8 atoms, 48 k-points): 11 s (bands at 20 k-points) and 23 s (bands at 106 k-points) on 4 vCPUs (AMD EPYC).", "r²SCAN+SOC single point with band energies, 8 runs (8 atoms, 48 k-points): from 10 s (bands at 8 k-points) to 43 s (bands at 91 k-points) on 16 vCPUs, summing to 3.5 min.", "Gaussian-process model of a hybrid's correction to the bands, 3 runs: 3 to 5 s each on 4 vCPUs (AMD EPYC), summing to 11 s.", "HSE06+SOC single point with band energies, 2 runs (8 atoms, 16 k-points, light settings): 3.4 min (bands at 20 k-points) and 5.1 min (bands at 28 k-points) on 16 vCPUs (Intel Xeon).", "BoltzTraP2, band interpolation and Boltzmann transport (8 atoms, 16 bands, 437 irreducible k-points): 25 s on 4 vCPUs (Intel Xeon).", "BoltzTraP2, band interpolation and search for valleys (8 atoms, 16 bands, 437 irreducible k-points): 19 s on 4 vCPUs (Intel Xeon).", "Together these used 3.3 vCPU-hours."]}}